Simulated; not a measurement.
{"material": "amorphous Sc₀.₅Ti₀.₅O₁.₂₇N₀.₃₂ on monolayer WS₂", "family": "amorphous insulators on monolayer channels", "design": {"channel": "WS2", "host": "Ti", "guest": "Sc", "share": 0.5, "nitrogen": 0.2}, "what": "one periodic stack of amorphous Sc₀.₅Ti₀.₅O₁.₂₇N₀.₃₂ and monolayer WS₂, with two interfaces", "formula": "Sc23Ti23W12H8N15O62S24", "method": "A stack is periodic, with one perfect trigonal prismatic sheet of 12 formula units between the two faces of a film of the insulator. The film was melted and quenched alone by the learned potential PET-MAD, with every mass set to 25 u, and four hydrogens on each face, which extra anions balance (two H₂O in an oxide). Restraints kept it within 21 Å, the anions apart, and each hydrogen on an anion near its face. That potential, with D3's dispersion, laid the sheet on the film and set the stack's height. Then r²SCAN+rVV10 relaxed its atoms for up to about eight steps at Γ, and r²SCAN at one other k-point lined up the sheet and the film's middle by the potentials at their atoms. The insulator's edges are medians over 6 cells of the glass alone, which PET-MAD quenched and r²SCAN relaxed. They are from PBE0 with 1/ε∞ of exact exchange, in one snapshot of PET-MAD's zero-point and 300 K vibrations. The sheet is cut from the 2H crystal, as r²SCAN+rVV10 relaxes that. Its edges are the free sheet's in HSE06, each moved as spin–orbit coupling moves r²SCAN's. The code is our DFT code, but for the crystal, the spin–orbit shifts and the glass's ε∞, which are VASP's.", "check_against_measurements": {"summary": "This method failed its check, against 20 barriers for holes by photoemission on MoS₂ and WS₂ of one or more layers. A change of insulator was 1.31 eV off (root mean square), where 0.5 was allowed and predicting no change gives 1.28. The values were 1.0 eV off, and the worst, one each of TiO₂ and ZnO, 2.5 eV. Three changes of channel on silica were 0.95 eV off, against 0.57. Six conduction edges by internal photoemission were from 0.4 eV too low to 1.4 eV too high. These figures are from before hydrogen was tethered to the anions in the melt. The channel's gap, which the barrier for electrons subtracts, is unchecked, as are the density, the permittivity and the bonds.", "properties": {}}, "caveats": ["The barriers rest on the dipoles of the film's faces, which the potential and the assumed amount of hydrogen set, and the standard errors leave that out. The potential feels no long-range field, and nothing keeps a film unpolarised. So a stack's barriers are for the film's middle, between faces whose own can differ by 2 eV. An insulator that is grown on a sheet may meet it quite differently, and its screening of the sheet's gap isn't included.", "A stack has a gap if r²SCAN gives it over 0.3 eV at its one k-point. The others are averaged in, and the mean is unsound if they are the majority.", "By our own rule, a cell is partly crystallised if its cations' strongest Bragg peak is over half a perfect crystal's. Glassy ones have 0.15 to 0.4 of it, and some lie between.", "The hybrid's gaps of these glasses can miss those of real films by about 2 eV either way. Silica's is 9.9 eV against a measured 8.9 (Afanas'ev and Stesmans, 2000).", "The quick quench leaves defects in some films, such as molecules of water, or silicon with under four anions."], "this_stack": {"electron_barrier_ev": 0.399, "hole_barrier_ev": 1.516, "r2scan_gap_at_one_k_point_ev": 2.074}, "mean_of_all_stacks": {"electron_barrier_ev": 0.72, "hole_barrier_ev": 1.196, "percent_with_a_gap": 100.0}, "partly_crystallised": false, "strongest_bragg_peak_of_the_cations": 0.233, "closest_pair_across_without_hydrogen": {"atoms": "S–O", "angstrom": 2.91}, "hydrogens_on_no_anion": 0, "oxygens_with_two_or_more_hydrogens": 0, "quench_ps": 15.0, "structure_from_learned_potential": {"lattice_angstrom": [[10.97, 0.0, 0.0], [-5.485, 9.5, 0.0], [0.0, 0.0, 23.7]], "sites_fractional": [["W", 0.1518, 0.6716, 0.062], ["S", 0.8182, 0.3378, 0.997], ["S", 0.819, 0.3366, 0.1286], ["W", 0.3181, 0.0063, 0.0625], ["S", 0.9845, 0.6706, 0.9966], ["S", 0.9872, 0.6728, 0.1285], ["W", 0.1523, 0.1713, 0.0625], ["S", 0.8176, 0.8365, 0.9963], ["S", 0.8186, 0.8381, 0.1284], ["W", 0.3184, 0.5036, 0.0624], ["S", 0.9855, 0.171, 0.9963], ["S", 0.9848, 0.1711, 0.128], ["W", 0.4856, 0.8386, 0.0621], ["S", 0.1528, 0.505, 0.9962], ["S", 0.152, 0.5047, 0.1278], ["W", 0.4844, 0.3372, 0.064], ["S", 0.1522, 0.0051, 0.9961], ["S", 0.1515, 0.0051, 0.1286], ["W", 0.6527, 0.6706, 0.0631], ["S", 0.3201, 0.3384, 0.9969], ["S", 0.3173, 0.338, 0.1292], ["W", 0.8179, 0.0037, 0.0621], ["S", 0.4853, 0.6711, 0.9972], ["S", 0.4853, 0.671, 0.1279], ["W", 0.6514, 0.1702, 0.0627], ["S", 0.3187, 0.8397, 0.9966], ["S", 0.3189, 0.8402, 0.1271], ["W", 0.8196, 0.5046, 0.0637], ["S", 0.4852, 0.1724, 0.9973], ["S", 0.4853, 0.1701, 0.1292], ["W", 0.9853, 0.8382, 0.0623], ["S", 0.6521, 0.5013, 0.999], ["S", 0.6525, 0.5052, 0.1297], ["W", 0.9855, 0.3376, 0.0622], ["S", 0.6509, 0.0041, 0.9961], ["S", 0.6516, 0.0035, 0.1282], ["O", 0.3731, 0.5725, 0.5644], ["Ti", 0.5422, 0.6618, 0.6093], ["N", 0.9725, 0.9326, 0.8432], ["O", 0.6097, 0.7374, 0.6835], ["O", 0.2603, 0.7442, 0.552], ["Ti", 0.7414, 0.0152, 0.5903], ["O", 0.7447, 0.0961, 0.7718], ["O", 0.8903, 0.8972, 0.4687], ["Sc", 0.0817, 0.8766, 0.7795], ["Sc", 0.8865, 0.0676, 0.8219], ["Ti", 0.8869, 0.3904, 0.5998], ["Ti", 0.4852, 0.0607, 0.4157], ["O", 0.9286, 0.3578, 0.6907], ["Ti", 0.5878, 0.4131, 0.6173], ["O", 0.1131, 0.7442, 0.4457], ["Sc", 0.4361, 0.759, 0.5137], ["N", 0.6854, 0.6442, 0.5769], ["O", 0.986, 0.1133, 0.6877], ["N", 0.4483, 0.7901, 0.7635], ["O", 0.8924, 0.6732, 0.506], ["Sc", 0.0335, 0.1289, 0.3332], ["Ti", 0.3907, 0.1077, 0.7107], ["O", 0.1344, 0.7157, 0.7451], ["O", 0.8094, 0.8787, 0.7509], ["Ti", 0.6868, 0.4903, 0.3848], ["Ti", 0.7678, 0.9804, 0.4428], ["N", 0.3583, 0.9365, 0.3616], ["O", 0.3291, 0.7027, 0.2349], ["Ti", 0.4043, 0.1735, 0.8354], ["O", 0.6614, 0.9938, 0.6749], ["O", 0.5731, 0.8389, 0.5823], ["Sc", 0.2881, 0.3451, 0.5814], ["O", 0.6708, 0.8651, 0.834], ["O", 0.5828, 0.3378, 0.8371], ["Ti", 0.2468, 0.3131, 0.7984], ["O", 0.9407, 0.1426, 0.4186], ["Ti", 0.9939, 0.826, 0.4252], ["O", 0.3484, 0.6315, 0.4474], ["O", 0.2478, 0.378, 0.719], ["O", 0.2812, 0.2287, 0.8606], ["N", 0.5367, 0.5049, 0.3532], ["O", 0.0132, 0.454, 0.5411], ["N", 0.0636, 0.931, 0.3573], ["Sc", 0.9594, 0.5345, 0.4755], ["O", 0.0041, 0.5824, 0.6338], ["O", 0.9342, 0.2517, 0.3194], ["O", 0.6224, 0.7785, 0.4731], ["Ti", 0.263, 0.0332, 0.3248], ["N", 0.7511, 0.4272, 0.5724], ["Ti", 0.707, 0.8949, 0.294], ["Sc", 0.6024, 0.3972, 0.7542], ["O", 0.5498, 0.2635, 0.6729], ["O", 0.1252, 0.3667, 0.622], ["N", 0.5096, 0.1123, 0.764], ["Ti", 0.7235, 0.6828, 0.4983], ["O", 0.3023, 0.9812, 0.2601], ["Sc", 0.4069, 0.9106, 0.8344], ["N", 0.1751, 0.2629, 0.5043], ["N", 0.6199, 0.613, 0.8852], ["O", 0.3747, 0.7619, 0.8845], ["O", 0.4649, 0.4798, 0.6495], ["O", 0.6127, 0.7251, 0.257], ["O", 0.4884, 0.1877, 0.4717], ["N", 0.8957, 0.9923, 0.2734], ["O", 0.347, 0.5015, 0.811], ["Sc", 0.9319, 0.5484, 0.7209], ["Ti", 0.6193, 0.3634, 0.5046], ["Sc", 0.4789, 0.6863, 0.8525], ["O", 0.8323, 0.1863, 0.8741], ["N", 0.6043, 0.5072, 0.4641], ["Ti", 0.3086, 0.7805, 0.7114], ["O", 0.2165, 0.1682, 0.2958], ["Sc", 0.3198, 0.2247, 0.4547], ["Ti", 0.7638, 0.7093, 0.71], ["N", 0.2277, 0.3113, 0.3915], ["Sc", 0.1911, 0.5736, 0.5979], ["O", 0.5085, 0.0936, 0.8745], ["O", 0.9197, 0.8085, 0.6621], ["O", 0.7493, 0.5373, 0.6819], ["Ti", 0.1046, 0.3157, 0.4422], ["O", 0.6075, 0.5872, 0.7648], ["O", 0.0574, 0.2403, 0.7907], ["Sc", 0.9042, 0.6834, 0.5945], ["O", 0.0262, 0.4341, 0.4215], ["Sc", 0.8266, 0.2931, 0.3818], ["N", 0.4102, 0.7123, 0.3383], ["Sc", 0.7771, 0.7546, 0.8292], ["O", 0.1683, 0.0127, 0.7127], ["Sc", 0.4153, 0.8902, 0.2834], ["Sc", 0.7096, 0.1918, 0.7011], ["O", 0.7302, 0.3802, 0.3425], ["Ti", 0.3568, 0.342, 0.3329], ["Sc", 0.4212, 0.5725, 0.7269], ["Sc", 0.2184, 0.88, 0.5163], ["O", 0.3555, 0.9416, 0.6735], ["O", 0.7676, 0.3926, 0.4491], ["O", 0.8479, 0.6713, 0.3941], ["Ti", 0.4251, 0.622, 0.275], ["O", 0.2599, 0.9668, 0.8228], ["O", 0.6655, 0.0942, 0.4079], ["O", 0.7724, 0.1963, 0.6101], ["O", 0.6195, 0.9908, 0.2757], ["O", 0.1787, 0.0169, 0.4696], ["O", 0.7482, 0.0436, 0.5118], ["O", 0.7067, 0.8714, 0.3744], ["O", 0.8841, 0.6897, 0.7699], ["O", 0.3969, 0.1923, 0.373], ["O", 0.0763, 0.8813, 0.5706], ["O", 0.3252, 0.4327, 0.2734], ["O", 0.377, 0.254, 0.7621], ["O", 0.8929, 0.9937, 0.5907], ["Sc", 0.6859, 0.2174, 0.8286], ["Ti", 0.0663, 0.2993, 0.694], ["Ti", 0.6474, 0.9038, 0.7417], ["O", 0.3079, 0.64, 0.6704], ["O", 0.4058, 0.9062, 0.4667], ["Sc", 0.2846, 0.7411, 0.4015], ["Ti", 0.0536, 0.0086, 0.654], ["O", 0.7723, 0.3706, 0.7629], ["N", 0.4695, 0.3307, 0.5576], ["O", 0.1799, 0.1376, 0.6055], ["Sc", 0.0515, 0.0439, 0.5304], ["Sc", 0.5197, 0.6622, 0.3994], ["H", 0.8957, 0.2356, 0.2819], ["H", 0.2939, 0.6831, 0.1969], ["H", 0.9315, 0.9909, 0.2339], ["H", 0.9961, 0.8753, 0.3249], ["H", 0.6462, 0.631, 0.9266], ["H", 0.8634, 0.2144, 0.9123], ["H", 0.038, 0.9673, 0.8774], ["H", 0.5866, 0.5092, 0.8782]]}, "structure_after_r2scan": {"lattice_angstrom": [[10.97, 0.0, 0.0], [-5.485, 9.5, 0.0], [0.0, 0.0, 23.7]], "sites_fractional": [["W", 0.1216, 0.6619, 0.0661], ["S", 0.7875, 0.3276, 0.0009], ["S", 0.7875, 0.3264, 0.1336], ["W", 0.2877, 0.9954, 0.0665], ["S", 0.9536, 0.6606, 0.0006], ["S", 0.956, 0.662, 0.1332], ["W", 0.1213, 0.1612, 0.0671], ["S", 0.7889, 0.8288, 0.0008], ["S", 0.7882, 0.8277, 0.133], ["W", 0.2879, 0.4937, 0.0665], ["S", 0.9546, 0.161, 0.001], ["S", 0.9541, 0.1609, 0.1334], ["W", 0.4543, 0.8277, 0.0659], ["S", 0.1211, 0.494, 0.0003], ["S", 0.1218, 0.4952, 0.1326], ["W", 0.4539, 0.327, 0.0681], ["S", 0.1211, 0.9951, 0.0004], ["S", 0.1214, 0.9948, 0.1334], ["W", 0.6221, 0.6603, 0.0668], ["S", 0.2885, 0.3272, 0.0008], ["S", 0.2869, 0.3276, 0.1337], ["W", 0.7873, 0.9943, 0.067], ["S", 0.455, 0.6601, 0.0004], ["S", 0.4557, 0.6605, 0.1317], ["W", 0.6206, 0.1605, 0.067], ["S", 0.2877, 0.829, 0.9998], ["S", 0.2883, 0.83, 0.1315], ["W", 0.7885, 0.494, 0.0678], ["S", 0.4545, 0.1624, 0.001], ["S", 0.4541, 0.1601, 0.1337], ["W", 0.9552, 0.8282, 0.0668], ["S", 0.621, 0.4906, 0.0024], ["S", 0.6217, 0.4946, 0.1341], ["W", 0.9543, 0.3276, 0.0671], ["S", 0.6213, 0.9948, 0.0001], ["S", 0.6197, 0.993, 0.1329], ["O", 0.3824, 0.5742, 0.5631], ["Ti", 0.5512, 0.6638, 0.6081], ["N", 0.982, 0.938, 0.8403], ["O", 0.6193, 0.7406, 0.6822], ["O", 0.2709, 0.7465, 0.5503], ["Ti", 0.751, 0.0173, 0.5882], ["O", 0.7539, 0.1007, 0.7695], ["O", 0.8993, 0.8968, 0.467], ["Sc", 0.0918, 0.8813, 0.7775], ["Sc", 0.894, 0.0714, 0.8195], ["Ti", 0.8976, 0.3932, 0.5988], ["Ti", 0.4946, 0.0619, 0.4143], ["O", 0.9347, 0.3606, 0.6884], ["Ti", 0.5986, 0.418, 0.6163], ["O", 0.1224, 0.7444, 0.4444], ["Sc", 0.447, 0.7609, 0.5121], ["N", 0.6952, 0.647, 0.5757], ["O", 0.995, 0.1182, 0.6848], ["N", 0.4581, 0.7955, 0.7627], ["O", 0.9018, 0.6731, 0.5055], ["Sc", 0.0395, 0.1293, 0.3304], ["Ti", 0.4023, 0.1143, 0.7114], ["O", 0.1431, 0.7203, 0.7443], ["O", 0.8219, 0.8859, 0.7486], ["Ti", 0.6981, 0.491, 0.3839], ["Ti", 0.774, 0.9803, 0.4399], ["N", 0.3652, 0.9385, 0.3607], ["O", 0.3279, 0.7073, 0.2337], ["Ti", 0.4137, 0.1832, 0.8353], ["O", 0.6696, 0.9977, 0.6729], ["O", 0.5826, 0.8403, 0.5812], ["Sc", 0.2961, 0.3478, 0.5803], ["O", 0.6825, 0.87, 0.8305], ["O", 0.5932, 0.3468, 0.8359], ["Ti", 0.2549, 0.3186, 0.7968], ["O", 0.95, 0.1424, 0.4162], ["Ti", 0.0047, 0.8289, 0.4235], ["O", 0.358, 0.6329, 0.4461], ["O", 0.2577, 0.3814, 0.7173], ["O", 0.2894, 0.2366, 0.86], ["N", 0.5475, 0.5033, 0.3518], ["O", 0.0234, 0.4565, 0.5398], ["N", 0.0718, 0.9328, 0.3553], ["Sc", 0.9699, 0.5359, 0.474], ["O", 0.0149, 0.5862, 0.6327], ["O", 0.9397, 0.2505, 0.3166], ["O", 0.6324, 0.7796, 0.471], ["Ti", 0.2707, 0.0355, 0.3233], ["N", 0.7602, 0.429, 0.5719], ["Ti", 0.7092, 0.892, 0.2925], ["Sc", 0.6137, 0.406, 0.7535], ["O", 0.56, 0.2689, 0.6726], ["O", 0.1359, 0.3715, 0.6217], ["N", 0.5229, 0.1193, 0.7638], ["Ti", 0.7349, 0.6853, 0.497], ["O", 0.3111, 0.985, 0.2588], ["Sc", 0.4183, 0.9221, 0.8333], ["N", 0.184, 0.2632, 0.5025], ["N", 0.6273, 0.6232, 0.8857], ["O", 0.39, 0.7746, 0.8835], ["O", 0.4744, 0.4822, 0.6491], ["O", 0.6125, 0.7269, 0.2536], ["O", 0.4979, 0.1905, 0.4697], ["N", 0.8997, 0.9893, 0.2726], ["O", 0.3553, 0.5071, 0.8089], ["Sc", 0.9407, 0.5529, 0.72], ["Ti", 0.6292, 0.3654, 0.5033], ["Sc", 0.4878, 0.6942, 0.8493], ["O", 0.8414, 0.1911, 0.872], ["N", 0.6171, 0.5105, 0.4624], ["Ti", 0.3177, 0.7844, 0.7109], ["O", 0.2235, 0.1707, 0.2943], ["Sc", 0.3269, 0.2244, 0.4521], ["Ti", 0.7746, 0.7168, 0.709], ["N", 0.2387, 0.3148, 0.3905], ["Sc", 0.2006, 0.5768, 0.597], ["O", 0.5177, 0.1045, 0.8743], ["O", 0.9326, 0.8131, 0.6614], ["O", 0.7606, 0.5438, 0.6807], ["Ti", 0.1128, 0.3159, 0.4407], ["O", 0.6183, 0.5952, 0.7642], ["O", 0.065, 0.2461, 0.7871], ["Sc", 0.9169, 0.6884, 0.5937], ["O", 0.0346, 0.4344, 0.4196], ["Sc", 0.8362, 0.2924, 0.3807], ["N", 0.4195, 0.7146, 0.3374], ["Sc", 0.7863, 0.7576, 0.8282], ["O", 0.178, 0.0203, 0.7117], ["Sc", 0.4234, 0.8948, 0.2821], ["Sc", 0.7178, 0.1945, 0.6992], ["O", 0.7392, 0.3777, 0.3421], ["Ti", 0.3657, 0.3436, 0.3313], ["Sc", 0.4298, 0.5759, 0.7249], ["Sc", 0.2301, 0.882, 0.5141], ["O", 0.3657, 0.9473, 0.6748], ["O", 0.7772, 0.3919, 0.4485], ["O", 0.8588, 0.6721, 0.3926], ["Ti", 0.4245, 0.625, 0.2726], ["O", 0.2715, 0.9776, 0.8199], ["O", 0.6743, 0.0916, 0.4064], ["O", 0.7844, 0.1988, 0.6074], ["O", 0.628, 0.9955, 0.2768], ["O", 0.1862, 0.0163, 0.4672], ["O", 0.7564, 0.0423, 0.5099], ["O", 0.7127, 0.8673, 0.3726], ["O", 0.8925, 0.6939, 0.7691], ["O", 0.4045, 0.1949, 0.3708], ["O", 0.0873, 0.8832, 0.5685], ["O", 0.3287, 0.4369, 0.2742], ["O", 0.387, 0.2614, 0.762], ["O", 0.9016, 0.9929, 0.5889], ["Sc", 0.6961, 0.2267, 0.8277], ["Ti", 0.0738, 0.3025, 0.6942], ["Ti", 0.6581, 0.9082, 0.7396], ["O", 0.3186, 0.6452, 0.6693], ["O", 0.4158, 0.9073, 0.465], ["Sc", 0.2936, 0.7417, 0.4002], ["Ti", 0.0636, 0.013, 0.6524], ["O", 0.7826, 0.3775, 0.7621], ["N", 0.4807, 0.3351, 0.5569], ["O", 0.1891, 0.1399, 0.6029], ["Sc", 0.0585, 0.0429, 0.5285], ["Sc", 0.5283, 0.6598, 0.3981], ["H", 0.8951, 0.228, 0.28], ["H", 0.2423, 0.6542, 0.2123], ["H", 0.9354, 0.9535, 0.2405], ["H", 0.0004, 0.8754, 0.3244], ["H", 0.6506, 0.6466, 0.927], ["H", 0.8696, 0.2143, 0.9108], ["H", 0.0489, 0.9787, 0.874], ["H", 0.593, 0.5184, 0.8813]]}, "definitions": "The barrier for holes is the channel's valence edge less the insulator's, and that for electrons is the insulator's conduction edge less the channel's. By our own rule, the glass's valence edge passes over one filled level for every 20 anions, which in oxides usually puts it 0.2 to 0.7 eV under the highest, and with nitrogen can put it further. Its conduction edge passes over up to as many empty levels that are spread over fewer than ten atoms.", "run_times": ["r²SCAN and HSE06 on the channel in our DFT code, 2 runs (3 to 12 atoms): 22 to 28 s each on 16 vCPUs (AMD EPYC, Intel Xeon).", "melt, quench and vibrations of the glass with PET-MAD, 6 runs (109 atoms): 969 to 2,517 s each on 4 vCPUs (AMD EPYC, Intel Xeon).", "r²SCAN relaxation of the glass in our DFT code, 6 runs (109 atoms): 212 to 484 s each on 16 vCPUs (AMD EPYC).", "levels of the glass in our DFT code, once with HSE06 and twice with dielectric-dependent PBE0, 6 runs (109 atoms): 294 to 658 s each on 16 vCPUs (AMD EPYC, Intel Xeon).", "melt and quench of the film with PET-MAD, 16 runs (131 atoms): 797 to 1,098 s each on 4 vCPUs (Intel Xeon).", "relaxation of the sheet on the film with PET-MAD and D3, 16 runs (167 atoms): 340 to 648 s each on 4 vCPUs (AMD EPYC, Intel Xeon).", "r²SCAN+rVV10 relaxation of the stack in our DFT code, 16 runs (167 atoms): 54 to 185 s each on 16 vCPUs (AMD EPYC, Intel Xeon)."]}